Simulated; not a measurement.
{"formula": "MnFeS2", "space_group": "P-4m2", "property": "effective masses", "method": {"name": "r²SCAN+rVV10 without spin–orbit coupling or phonons, as the bare bands' conductivity masses, averaged over each edge's carriers at 300 K", "program": "The DFT code and BoltzTraP2 26.3.1", "known_error": "We have no test on magnets or on bands as narrow as its holes', whose masses depend strongly on the functional, and whose real carriers often hop as small polarons."}, "notes": ["A carrier's mass is the harmonic mean over directions.", "The distance to the next band is the least at one k-point, among the states within 0.1 eV of the edge.", "A density-of-states mass is that of one band with both spins which would hold as many carriers.", "The moments are held in their order, which a real crystal may have lost at 300 K. Another order, even of nearly the same energy, can halve or double a heavy mass.", "The remaining notes are on the crystal's structure and ground state.", "r²SCAN's large moments can open a gap in a chalcogenide or pnictide of Fe, Co or Ni that is really a metal, as FeSe is, though a real gap may also be over twice as wide.", "r²SCAN+rVV10 can choose the wrong magnetic order, or give one to a crystal that really has none."], "caution": "Some of these results are doubtful; see the notes after them.", "structure": {"cell": {"a": 3.99, "c": 4.768}, "sites": [["Mn", "1a", 0, 0, 0], ["Fe", "1b", 0.5, 0.5, 0], ["S", "2g", 0, 0.5, 0.2588]], "relaxed_in": "r²SCAN+rVV10", "starting_structure": "a calculated one from the Alexandria database"}, "values": {"electron_mass_mₑ": 1.1, "electron_masses_by_direction_mₑ": {"in the ab plane": 1.0, "along c": 1.3}, "electron_density_of_states_mass_mₑ": 0.71, "effective_density_of_conduction_states_at_300_K_per_cm3": 1.5e+19, "conduction_bottom_at": "A", "distance_to_the_next_conduction_band_of_its_spin_eV": 0.55, "distance_to_the_conduction_bottom_of_the_other_spin_eV": 0.34, "hole_mass_mₑ": 4.8, "hole_masses_by_direction_mₑ": {"in the ab plane": 3.9, "along c": 9.1}, "hole_density_of_states_mass_mₑ": 9.2, "effective_density_of_valence_states_at_300_K_per_cm3": 7e+20, "valence_top_at": "Γ", "distance_to_the_next_valence_band_of_its_spin_eV": 0.83, "distance_to_the_valence_top_of_the_other_spin_eV": 0.7}, "ground_state": {"method": "r²SCAN+rVV10", "program": "dft", "energy_above_hull_meV_per_atom": 111, "magnetic_order": "ferrimagnetic"}, "notes_on_the_results": {"notes": ["HSE06 puts the conduction bottom at M, so the electrons' masses may differ from these.", "HSE06 puts the valence top at R, so the holes' masses may differ from these.", "The gap of these bands, 0.24 eV, is well under HSE06's, 2.35, but HSE06 can overstate the gaps of such compounds, so either may be the nearer.", "The real crystal may be a metal, without these band edges.", "The remaining notes are on the crystal's structure and ground state.", "The crystal's relaxation moved far from the starting structure.", "Another structure of this formula, one from Alexandria in space group P4/mmm, lies 26 meV per atom below the crystal."]}, "run_times": {"this_property": ["r²SCAN+rVV10 single point with band energies (4 atoms, 512 k-points, bands at 84 k-points, spin-polarised): 21 s on 4 vCPUs (AMD EPYC).", "r²SCAN+rVV10 single point with band energies, 4 runs (4 atoms, 512 k-points, spin-polarised): from 10 s (bands at 320 k-points) to 16 s (bands at 284 k-points) on 16 vCPUs (AMD EPYC), summing to 54 s.", "BoltzTraP2, band interpolation and Boltzmann transport (4 atoms, 6 bands, 581 irreducible k-points): 9 s on 4 vCPUs (Intel Xeon).", "Together these used 16 vCPU-minutes."]}}